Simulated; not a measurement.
{"title": "On β-ZrF₄(100), Al(CH₃)₂(OCH₃) hands one OCH₃ to one Zr atom, and leaves with one of the surface's halogen atoms", "sort": "barrier of a ligand exchange", "process": "A model of a step in thermal atomic layer etching. Materials and reagents are varied systematically, so this pair needn't be a known or workable etch.", "equation": "F* + Al(CH₃)₂(OCH₃) → OCH₃* + AlF(CH₃)₂", "notation": "A star marks what is bound to the surface. Each gas is the one written molecule, though some would condense or form dimers, as those of Al and Ga do strongly.", "surface": "β-ZrF₄(100). The reacting atom is one of the top Zr atoms, chosen for its low coordination. It starts with 6 F as neighbours, of which 1 F is terminal. Only paths that hand the ligand to that atom were searched.", "series": [{"series": "On fluorides and fluorinated surfaces, Al(CH₃)₂(OCH₃) hands one OCH₃ to a metal atom, and leaves with one of the surface's halogen atoms", "what_changes": "the surface", "here": "β-ZrF₄(100)"}, {"series": "On β-ZrF₄(100), a reagent hands one OCH₃ to one Zr atom, and leaves with one of the surface's halogen atoms", "what_changes": "the reagent", "here": "Al(CH₃)₂(OCH₃)"}, {"series": "On β-ZrF₄(100), Al(CH₃)₂L hands one L to one Zr atom, and leaves with one of the surface's halogen atoms", "what_changes": "the ligand L", "here": "OCH₃"}], "method": {"slab": "The slab was cut from the crystal, at r²SCAN+rVV10's lattice, as a stoichiometric and nonpolar one whose ending the learned potential PET-MAD chose. Both its sides were relaxed in r²SCAN+rVV10 before its lowest atoms were held. For this record DFT relaxed all but the 54 held atoms of the slab's 160 (Zr₃₂F₁₂₈), in a periodic cell of 12.59 by 12.59 Å at 75° (1.54 nm²) that is 30 Å high.", "dft": "Plane-wave PAW DFT, with a cutoff of 570 eV (around which the plane waves fade out), the Γ point alone, Gaussian smearing of 0.02 eV and a dipole correction. Each gas is one molecule in a box, at the same cutoff. Structures were converged on r²SCAN+rVV10's own forces, to 0.03 eV/Å unless a doubt says otherwise, by our optimiser, in which a learned potential only chooses the next point. Each energy is then a single point with a search for lower electronic states, magnetic ones included. The values in HSE06-D3(BJ), rev-vdW-DF2, RPBE and ωB97M-V are such single points on r²SCAN+rVV10's structures, and not those methods' own minima or saddles. RPBE has no dispersion term, so can put a state that dispersion binds, as it does a large adsorbed molecule, far too high.", "search": "Paths were searched with the potential PET-MAD (PET-MAD-S 1.6, learned from r²SCAN without spin), with D3(BJ) added. From 15 choices of reacting atoms it relaxed 224 poses with the bonds half made, tried to climb from 44 of them to saddles, and drove the bonds from 20 other starts, and found 44 paths, repeats included. The choices were of these sorts: Al goes to a terminal F of the same Zr atom; Al goes to a terminal F that isn't bonded to that Zr atom; Al goes to a bridging F of the same Zr atom; Al goes to a bridging F that isn't bonded to that Zr atom. 4 of the lowest paths were then tried in DFT. The record gives one that runs downhill from the gas if there is one, and otherwise the lowest, preferring those without side reactions. Each saddle has a negative curvature in DFT, and was followed down on both sides. A lower path, or another reaction altogether, may exist. Any barrier between the gas and the path's start wasn't searched for in DFT. Where a path's products lie above its saddle, it was ranked mostly by their energy in the potential. The potential also searched for deeper bound states, from about 30 starts in which the ligand had already passed.", "zero_point_terms": "They are harmonic, from the vibrations of 12 atoms at and around the reacting bonds, with all the others held. None is given for a value whose free molecule isn't wholly among those atoms.", "warnings": "The optimiser's points go through the program's interface for dynamics, which can warn of a trajectory's energy whenever the search jumps to an unrelated structure. A real change of electronic state at a given structure shows against its single point, and is then listed as a doubt."}, "known_errors": ["This sort missed our check against the temperatures at which chlorosilanes begin to exchange Cl for F on fluoride powders, which tests only an order. Over 14 cases, the path's highest point over the free reagent in r²SCAN+rVV10 put 16 of 22 like pairs (73%) in the measured order, where the mark was 75% and chance gives 50%. No other reagent or sort of surface was tested. Si(CH₃)₄, which doesn't react, lay above SiCl₄ on 5 of the 5 fluorides that have both values, where the mark was 5 of 6. No single step's measured barrier was found.", "A search with twice the effort and another seed led DFT to a highest saddle or a product over 0.1 eV lower in 8 of 28 repeated cases (by up to 1.19 eV), and to another sort of outcome in 3. On bare oxides alone, it found a lower one in 4 of 7. A finer k-mesh changed 14 cases' energies by 0.003 eV on average (0.4% of their mean size), and by at most 0.01.", "Molecules and crystals passed our check of the changes between like cases, against measured or tabulated enthalpies, which include the vibrations that these energies lack. r²SCAN+rVV10's mean errors, with their shares of the enthalpies' mean size, were 0.17 eV (5%) for 19 sublimations of halides, 0.10 eV (9%) for 13 gaseous dimers and adducts, 0.31 eV (33%) for 9 gas reactions that each exchange two to four F for Cl (half of it from InF₃ alone) and 0.33 eV (35%) for 4 reactions that form gaseous acetylacetonates. In the first two groups its values mostly lie above the enthalpies. On r²SCAN+rVV10's structures the four shares were 4, 8, 50 and 52% in HSE06-D3(BJ); 11, 10, 39 and 46% in rev-vdW-DF2; 43, 42, 41 and 53% in RPBE; 4, 5, 35 and 24% in ωB97M-V.", "Energies are electronic ones, extrapolated to no smearing, with no zero-point, thermal or entropy terms and no spin–orbit coupling. They hold for this slab and coverage, and the slab's size wasn't varied for this case."], "doubts": ["Some of these results are doubtful; see the notes after them."], "reacting_bonds": {"site_and_mechanism": "Al goes to a terminal F of the same Zr atom", "bonds_to_form": ["O170–Zr25", "Al161–F143"], "bonds_to_break": ["Al161–O170"], "bonds_free_to_break_or_stay": ["F143–Zr25"]}, "outcome": "One saddle was found on the path. This path's largest rise is from the path's end to the products apart. Off this path, a larger rise is the leaving molecule's desorption (with any later settling of the surface), after the exchange, from the most strongly bound state that a separate search found.", "values": [{"quantity": "barrier", "definition": "The energy of the saddle less that of the adsorbed complex. The path itself starts 0.32 eV above the latter, and no barrier between those two was calculated.", "eV": {"r²SCAN+rVV10": 0.38, "HSE06-D3(BJ)": 0.43, "rev-vdW-DF2": 0.43, "RPBE": 0.6, "ωB97M-V": 0.38}, "agreement": "The slab's 4 methods with dispersion span 0.05 eV, or 13% of r²SCAN+rVV10's value.", "zero_point_term_to_add_eV": {"r²SCAN+rVV10": -0.02}}, {"quantity": "saddle's energy from the gas", "definition": "The energy of the saddle less that of the reactants apart. It's negative where the saddle lies below the gas's level.", "eV": {"r²SCAN+rVV10": -2.09, "HSE06-D3(BJ)": -1.93, "rev-vdW-DF2": -1.68, "RPBE": -0.45, "ωB97M-V": -2.05}, "agreement": "The slab's 4 methods with dispersion agree on the sign, and span 0.41 eV, or 20% of r²SCAN+rVV10's value. RPBE, without dispersion, has the same sign as r²SCAN+rVV10."}, {"quantity": "reverse barrier", "definition": "The energy of the saddle less that of the path's end.", "eV": {"r²SCAN+rVV10": 0.44, "HSE06-D3(BJ)": 0.51, "rev-vdW-DF2": 0.42, "RPBE": 0.37, "ωB97M-V": 0.44}, "agreement": "The slab's 4 methods with dispersion span 0.09 eV, or 20% of r²SCAN+rVV10's value.", "zero_point_term_to_add_eV": {"r²SCAN+rVV10": -0.02}}, {"quantity": "largest rise", "definition": "Each method's own largest rise from one state to a later one, between the reactants and the products, among the path's states that it calculated. In r²SCAN+rVV10 it's from the path's end to the products apart.", "eV": {"r²SCAN+rVV10": 1.89, "HSE06-D3(BJ)": 1.76, "rev-vdW-DF2": 1.45, "RPBE": 0.6, "ωB97M-V": 1.84}, "agreement": "The slab's 4 methods with dispersion span 0.44 eV, or 23% of r²SCAN+rVV10's value."}, {"quantity": "adsorption energy", "definition": "The energy of the adsorbed complex less that of the reactants apart. It's negative where the gas binds. That state is a chemically bound adduct, with Al161–F143 formed. Only places near the reacting sites were searched.", "eV": {"r²SCAN+rVV10": -2.47, "HSE06-D3(BJ)": -2.36, "rev-vdW-DF2": -2.1, "RPBE": -1.05, "ωB97M-V": -2.43}, "agreement": "The slab's 4 methods with dispersion agree on the sign, and span 0.37 eV, or 15% of r²SCAN+rVV10's value. RPBE, without dispersion, has the same sign as r²SCAN+rVV10."}, {"quantity": "reaction energy", "definition": "The energy of the products apart less that of the reactants apart. It's negative where the step releases energy. The surface after was relaxed from this path's end, and may not be in its lowest form.", "eV": {"r²SCAN+rVV10": -0.65, "HSE06-D3(BJ)": -0.68, "rev-vdW-DF2": -0.65, "RPBE": -0.5, "ωB97M-V": -0.65}, "agreement": "The slab's 4 methods with dispersion agree on the sign, and span 0.03 eV, or 5% of r²SCAN+rVV10's value. RPBE, without dispersion, has the same sign as r²SCAN+rVV10."}, {"quantity": "reaction energy before anything leaves", "definition": "The energy of the path's end less that of the reactants apart.", "eV": {"r²SCAN+rVV10": -2.53, "HSE06-D3(BJ)": -2.44, "rev-vdW-DF2": -2.09, "RPBE": -0.82, "ωB97M-V": -2.49}, "agreement": "The slab's 4 methods with dispersion agree on the sign, and span 0.44 eV, or 17% of r²SCAN+rVV10's value. RPBE, without dispersion, has the same sign as r²SCAN+rVV10."}, {"quantity": "desorption energy of what leaves", "definition": "The energy of the products apart less that of the path's end. It includes the surface's relaxation afterwards, and no barrier to it was searched for.", "eV": {"r²SCAN+rVV10": 1.89, "HSE06-D3(BJ)": 1.76, "rev-vdW-DF2": 1.44, "RPBE": 0.32, "ωB97M-V": 1.84}, "agreement": "The slab's 4 methods with dispersion agree on the sign, and span 0.45 eV, or 24% of r²SCAN+rVV10's value. RPBE, without dispersion, has the same sign as r²SCAN+rVV10."}, {"quantity": "energy of the deepest bound state that a separate search found", "definition": "From the reactants apart. The potential proposed it, and DFT relaxed it. The way into it wasn't calculated. In it the exchange is done, and the molecule that is to leave is still adsorbed. It has the bonds Zr25–F143 2.13, Zr25–O170 1.86, F143–Al161 1.80, F144–Al161 1.84, Al161–C162 1.93 and Al161–C166 1.94 Å.", "eV": {"r²SCAN+rVV10": -2.76, "HSE06-D3(BJ)": -2.68, "rev-vdW-DF2": -2.34, "RPBE": -1.19, "ωB97M-V": -2.7}, "agreement": "The slab's 4 methods with dispersion agree on the sign, and span 0.42 eV, or 15% of r²SCAN+rVV10's value. RPBE, without dispersion, has the same sign as r²SCAN+rVV10."}, {"quantity": "rise from that state", "definition": "The energy of the leaving gas and the surface after the step, less that state's. It is the leaving molecule's desorption (with any later settling of the surface), after the exchange, from the most strongly bound state that a separate search found. It matters only if the molecule reaches that state. The other values count from the path's own states.", "eV": {"r²SCAN+rVV10": 2.11, "HSE06-D3(BJ)": 2.0, "rev-vdW-DF2": 1.69, "RPBE": 0.68, "ωB97M-V": 2.05}, "agreement": "The slab's 4 methods with dispersion span 0.42 eV, or 20% of r²SCAN+rVV10's value."}], "notes": ["The bond Al161–F143 is already made at the path's start, so the reagent is chemically bound there, and any barrier to that bond's forming is unknown.", "No rate is given, since the barrier or the vibrations that were calculated don't support one."], "states": {"about": "All of these are r²SCAN+rVV10's, unless a key names another method. An atom's number is its place in the cell, and a bonded neighbour is any atom within about 1.3 times the sum of the covalent radii, which at a saddle can be a mere contact. Energies count from the surface before the step, with any arriving gas far away. An imaginary wavenumber is from DFT's curvature along a direction that the optimiser's model gave, so its size is a lower limit. A slab's gap and edges are those of the whole thin slab at its k-points, surface states and underside included, so they aren't the material's own. Where a molecule has no bound empty level, its LUMO is a state of its box. The dipole is the whole cell's, and is positive where its positive end is on top.", "in_order": [{"state": "the surface before the step", "is": "a minimum", "lengths_Å": {"F143–Zr25": 1.88}, "bonded_neighbours_Å": {"Zr25": "F143 1.88, F133 2.02, F110 2.03, F119 2.04, F124 2.05, F116 2.12", "F143": "Zr25 1.88"}, "bader_charges_e": {"Zr25": 2.88, "F143": -0.65}, "gap_eV": {"r²SCAN+rVV10": 5.56, "HSE06-D3(BJ)": 7.06}, "band_edges_from_the_vacuum_eV": {"r²SCAN+rVV10": {"highest_filled": -10.82, "lowest_empty": -5.26}, "HSE06-D3(BJ)": {"highest_filled": -11.98, "lowest_empty": -4.92}}, "dipole_e_Å": 0.01}, {"state": "the arriving gas", "is": "a molecule of AlC₃H₉O", "lengths_Å": {"Al161–O170": 1.7}, "bonded_neighbours_Å": {"Al161": "O170 1.70, C166 1.94, C162 1.95", "O170": "C171 1.40, Al161 1.70"}, "bader_charges_e": {"Al161": 2.4, "O170": -1.43}, "homo_lumo_gap_eV": {"r²SCAN+rVV10": 5.98, "HSE06-D3(BJ)": 6.42}}, {"state": "the adsorbed complex", "is": "a minimum off the path, the lowest that was found with the gas whole, which may lie at another site", "energy_eV": -2.47, "lengths_Å": {"Al161–O170": 1.88, "O170–Zr25": 2.07, "Al161–F143": 1.83}, "bonded_neighbours_Å": {"Zr25": "F119 2.03, F110 2.05, F133 2.06, F124 2.10, F116 2.11, F143 2.12, O170 2.07", "F143": "Al161 1.83, Zr25 2.12", "Al161": "F143 1.83, O170 1.88, C166 1.94, C162 1.94", "O170": "C171 1.44, Al161 1.88, Zr25 2.07"}, "bader_charges_e": {"Zr25": 2.88, "F143": -0.82, "Al161": 2.45, "O170": -1.32, "sum over the atoms from the gas": 0.24}, "gap_eV": {"r²SCAN+rVV10": 1.98, "HSE06-D3(BJ)": 2.95}, "dipole_e_Å": 0.49}, {"state": "the path's start", "is": "a minimum", "energy_eV": -2.15, "lengths_Å": {"O170–Zr25": 2.03, "Al161–F143": 1.97, "Al161–O170": 2.0, "F143–Zr25": 2.05}, "other_bonds_since_the_reactants": "F142–Al161 formed"}, {"state": "the saddle", "is": "a saddle", "energy_eV": -2.09, "lengths_Å": {"O170–Zr25": 1.96, "Al161–F143": 1.86, "Al161–O170": 2.39, "F143–Zr25": 2.11}, "angles_deg": {"Al161–O170–Zr25": 97, "F143–Zr25–O170": 71, "O170–Al161–F143": 66, "Zr25–F143–Al161": 111}, "imaginary_wavenumber_per_cm": 90, "bonded_neighbours_Å": {"Zr25": "O170 1.96, F119 2.04, F133 2.09, F143 2.11, F110 2.11, F116 2.13, F124 2.14", "F143": "Al161 1.86, Zr25 2.11", "Al161": "F143 1.86, F142 1.94, C162 1.94, C166 1.96, O170 2.39", "O170": "C171 1.43, Zr25 1.96, Al161 2.39"}, "bader_charges_e": {"Zr25": 2.84, "F143": -0.83, "Al161": 2.46, "O170": -1.22}, "gap_eV": {"r²SCAN+rVV10": 1.73, "HSE06-D3(BJ)": 2.71}, "dipole_e_Å": 0.35, "other_bonds_since_the_reactants": "F142–Al161 formed"}, {"state": "the path's end", "is": "a minimum", "energy_eV": -2.53, "lengths_Å": {"O170–Zr25": 1.87, "Al161–F143": 1.81, "Al161–O170": 3.87, "F143–Zr25": 2.11}, "bonded_neighbours_Å": {"Zr25": "O170 1.87, F116 2.08, F143 2.11, F119 2.11, F133 2.13, F110 2.14, F124 2.20", "F143": "Al161 1.81, Zr25 2.11", "Al161": "F143 1.81, F142 1.83, C162 1.93, C166 1.94", "O170": "C171 1.41, Zr25 1.87"}, "bader_charges_e": {"Zr25": 2.83, "F143": -0.84, "Al161": 2.47, "O170": -1.16}, "gap_eV": {"r²SCAN+rVV10": 2.17, "HSE06-D3(BJ)": 3.17}, "dipole_e_Å": 0.47, "other_bonds_since_the_reactants": "F142–Al161 formed"}, {"state": "the surface after the step", "is": "a minimum", "lengths_Å": {"O170–Zr25": 1.86}, "bonded_neighbours_Å": {"Zr25": "O170 1.86, F133 2.05, F119 2.06, F110 2.06, F124 2.07, F116 2.15", "O170": "C171 1.41, Zr25 1.86"}, "bader_charges_e": {"Zr25": 2.81, "O170": -1.16}, "gap_eV": {"r²SCAN+rVV10": 3.91, "HSE06-D3(BJ)": 5.08}, "band_edges_from_the_vacuum_eV": {"r²SCAN+rVV10": {"highest_filled": -8.66, "lowest_empty": -4.75}, "HSE06-D3(BJ)": {"highest_filled": -9.49, "lowest_empty": -4.41}}, "dipole_e_Å": 0.44}, {"state": "the leaving gas", "is": "a molecule of AlC₂H₆F", "lengths_Å": {"Al161–F143": 1.66}, "bonded_neighbours_Å": {"F143": "Al161 1.66", "Al161": "F143 1.66, C166 1.94, C162 1.94"}, "bader_charges_e": {"F143": -0.89, "Al161": 2.41}, "homo_lumo_gap_eV": {"r²SCAN+rVV10": 6.15, "HSE06-D3(BJ)": 6.69}}]}, "structures": {"about": "Positions in Å of the reacting groups and the atoms that hold them, with the vacuum along +z. The minima and saddles are r²SCAN+rVV10's. The slab is periodic in its plane, so two bonded atoms may be printed a cell apart.", "the path's start": "Zr25 15.18 11.78 17.89; F110 17.20 11.28 18.13; F116 16.08 12.94 16.37; F119 13.22 11.71 17.31; F124 15.25 10.57 16.15; F133 14.62 13.74 18.29; F142 17.26 8.93 19.17; F143 15.08 9.83 18.52; Al161 15.87 9.89 20.32; C162 14.62 8.62 21.09; H163 13.58 8.94 20.97; H164 14.70 7.64 20.60; H165 14.78 8.45 22.16; C166 17.37 10.59 21.39; H167 17.98 11.35 20.90; H168 17.02 11.04 22.33; H169 18.05 9.78 21.67; O170 15.12 11.69 19.91; C171 15.06 12.71 20.92; H172 14.85 12.23 21.88; H173 16.01 13.24 20.99; H174 14.26 13.41 20.68", "the saddle": "Zr25 15.17 11.78 17.92; F110 17.18 11.21 18.18; F116 16.10 12.95 16.40; F119 13.23 11.71 17.28; F124 15.25 10.55 16.17; F133 14.62 13.77 18.27; F142 17.24 8.78 19.10; F143 15.07 9.76 18.52; Al161 15.84 9.53 20.20; C162 14.66 8.16 20.91; H163 13.63 8.50 20.98; H164 14.64 7.27 20.27; H165 14.97 7.83 21.90; C166 17.10 10.48 21.36; H167 17.64 11.32 20.90; H168 16.60 10.88 22.25; H169 17.86 9.78 21.72; O170 14.91 11.71 19.86; C171 14.69 12.67 20.90; H172 14.58 12.14 21.84; H173 15.53 13.36 20.97; H174 13.77 13.22 20.69", "the path's end": "Zr25 15.21 11.95 17.97; F110 17.17 11.10 18.07; F116 16.03 12.88 16.31; F119 13.21 11.45 17.47; F124 15.30 10.39 16.41; F133 14.02 13.71 17.81; F142 17.08 8.70 18.93; F143 14.91 10.23 19.16; Al161 15.86 9.12 20.23; C162 14.79 7.58 20.65; H163 13.91 7.87 21.23; H164 14.43 7.00 19.79; H165 15.36 6.88 21.27; C166 16.83 10.19 21.53; H167 17.53 10.90 21.10; H168 16.15 10.75 22.18; H169 17.41 9.54 22.19; O170 15.87 12.91 19.44; C171 16.74 13.49 20.38; H172 16.43 13.20 21.39; H173 17.76 13.15 20.21; H174 16.69 14.58 20.29", "the deeper bound state": "Zr25 15.18 11.88 17.94; F110 17.07 10.99 18.18; F116 15.99 12.90 16.23; F119 13.28 11.64 17.05; F124 15.31 10.35 16.48; F133 14.10 13.72 18.07; F143 16.41 13.27 18.99; F144 15.54 15.73 19.16; Al161 16.28 14.49 20.30; C162 18.03 15.12 20.81; H163 18.48 14.44 21.55; H164 18.75 15.18 19.99; H165 17.99 16.11 21.27; C166 14.87 13.88 21.49; H167 13.99 13.51 20.97; H168 15.24 13.08 22.14; H169 14.53 14.68 22.16; O170 14.54 10.97 19.43; C171 14.05 10.21 20.51; H172 14.76 9.41 20.73; H173 13.94 10.85 21.38; H174 13.08 9.78 20.25"}, "notes_on_the_results": {"doubts": ["The highest saddle lies 1.0 eV above the top of the potential's best path. Either the potential is that far off here, or DFT has lost a lower route."]}, "run_times": ["search for a molecule's low forms with the learned potential OrbMol-v2, 2 runs (10 to 14 atoms): 18 to 35 s each on 8 vCPUs (AMD EPYC).", "search for the step's paths with the learned potential PET-MAD and D3(BJ) (174 atoms): 14,453 s on 16 vCPUs (AMD EPYC).", "r²SCAN+rVV10 relaxation, with the learned potential PET-MAD choosing the steps, 12 runs (160 to 174 atoms): 44 to 593 s each on 16 vCPUs (AMD EPYC, AMD EPYC 9755, Intel Xeon, Intel Xeon Platinum 8488C).", "r²SCAN+rVV10 single point, with a search for lower electronic states, 15 runs (160 to 174 atoms): 111 to 627 s each on 16 vCPUs (AMD EPYC, AMD EPYC 9755, Intel Xeon).", "r²SCAN+rVV10 relaxation of a molecule in the DFT code, with the learned potential PET-MAD choosing the steps, 3 runs (10 to 14 atoms): 21 to 103 s each on 8 vCPUs (AMD EPYC, AMD EPYC 9755, Intel Xeon).", "r²SCAN+rVV10 single point of a molecule in the DFT code, with a search for lower electronic states, 5 runs (10 to 14 atoms): 26 to 70 s each on 8 vCPUs (AMD EPYC, AMD EPYC 9755, Intel Xeon).", "r²SCAN+rVV10 search for saddles and their ends in the DFT code, with the learned potential PET-MAD choosing the steps (174 atoms): 1,160 s on 16 vCPUs (AMD EPYC).", "rev-vdW-DF2 single point of a molecule in the DFT code, with a search for lower electronic states, 4 runs (10 to 14 atoms): 22 to 185 s each on 8 vCPUs (AMD EPYC, Intel Xeon).", "RPBE single point of a molecule in the DFT code, with a search for lower electronic states, 4 runs (10 to 14 atoms): 12 to 37 s each on 8 vCPUs (AMD EPYC, AMD EPYC 9755, Intel Xeon).", "HSE06-D3(BJ) single point of a molecule in the DFT code, with a search for lower electronic states, 4 runs (10 to 14 atoms): 29 to 231 s each on 8 vCPUs (AMD EPYC, AMD EPYC 9755, Intel Xeon).", "ωB97M-V single point of a molecule in the DFT code, with a search for lower electronic states, 2 runs (10 to 14 atoms): 62 to 133 s each on 8 vCPUs (AMD EPYC, AMD EPYC 9755).", "rev-vdW-DF2 single point, with a search for lower electronic states, 4 runs (160 to 174 atoms): 52 to 255 s each on 16 vCPUs (AMD EPYC, AMD EPYC 9755, Intel Xeon).", "RPBE single point, with a search for lower electronic states, 4 runs (160 to 174 atoms): 42 to 96 s each on 16 vCPUs (AMD EPYC, Intel Xeon).", "HSE06-D3(BJ) single point, with a search for lower electronic states, 2 runs (160 atoms): 20 to 23 s each on one H200.", "ωB97M-V single point, with a search for lower electronic states, 2 runs (160 atoms): 55 to 59 s each on one H200.", "rev-vdW-DF2 single points on 4 structures in the DFT code, with a search for lower electronic states (174 atoms): 530 s on 16 vCPUs (Intel Xeon).", "RPBE single points on 4 structures in the DFT code, with a search for lower electronic states (174 atoms): 401 s on 16 vCPUs (AMD EPYC 9755).", "HSE06-D3(BJ) single points on 4 structures in the DFT code, with a search for lower electronic states (174 atoms): 97 s on one H100.", "ωB97M-V single points on 4 structures in the DFT code, with a search for lower electronic states (174 atoms): 248 s on one H100.", "r²SCAN+rVV10 force constants by finite differences in the DFT code, 5 runs (160 to 174 atoms): 465 to 1,405 s each on 16 vCPUs (AMD EPYC).", "r²SCAN+rVV10 force constants by finite differences in the DFT code, 2 runs (10 to 14 atoms): 159 to 446 s each on 8 vCPUs (AMD EPYC 9755, Intel Xeon).", "search for bound states with the learned potential PET-MAD and D3(BJ) (174 atoms): 600 s on 16 vCPUs (AMD EPYC).", "HSE06-D3(BJ) single point, with a search for lower electronic states (174 atoms): 24 s on one H100.", "ωB97M-V single point, with a search for lower electronic states (174 atoms): 59 s on one H100.", "search for low forms with the learned potential PET-MAD and D3(BJ) (164 atoms): 2,111 s on 16 vCPUs (AMD EPYC).", "HSE06-D3(BJ) single point, with a search for lower electronic states (164 atoms): 616 s on 16 vCPUs (AMD EPYC).", "a run of the DFT code that needed more memory (164 atoms): 951 s on 16 vCPUs (AMD EPYC).", "ωB97M-V single point, with a search for lower electronic states (164 atoms): 3,982 s on 32 vCPUs (Intel Xeon).", "r²SCAN+rVV10 relaxation of a molecule in the DFT code, with the learned potential OrbMol-v2 choosing the steps, 2 runs (10 to 14 atoms): 28 to 31 s each on 16 vCPUs (AMD EPYC, Intel Xeon).", "a run of the DFT code that needed more memory, 2 runs (10 to 14 atoms): 49 to 145 s each on 8 vCPUs (AMD EPYC, Intel Xeon).", "ωB97M-V single point of a molecule in the DFT code, with a search for lower electronic states (14 atoms): 170 s on 16 vCPUs (AMD EPYC 9755).", "ωB97M-V single point of a molecule in the DFT code, with a search for lower electronic states (10 atoms): 19 s on one H200."]}